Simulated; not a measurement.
{"formula": "BaNi3Ge2", "space_group": "C2/m", "property": "band gap", "method": {"name": "HSE06, without phonons or spin–orbit coupling", "program": "dft", "known_error": "In our tests HSE06 closed several narrow gaps, of up to 0.3 eV, and an optical one of 0.75 eV. A zero can also be false where the real crystal has a lower symmetry."}, "caution": "The crystal's structure or ground state is in some doubt; see the notes after the results.", "structure": {"cell": {"a": 15.202, "b": 3.93, "c": 7.951, "beta": 113.27}, "sites": [["Ba", "4i", 0.1436, 0, 0.0612], ["Ni", "4i", 0.042, 0, 0.3991], ["Ni", "4i", 0.3116, 0, 0.5428], ["Ni", "4i", 0.416, 0, 0.3741], ["Ge", "4i", 0.185, 0, 0.65], ["Ge", "4i", 0.4728, 0, 0.7561]], "relaxed_in": "r²SCAN", "starting_structure": "a calculated one from the Alexandria database"}, "values": {"band_gap_eV": 0.0}, "ground_state": {"method": "r²SCAN", "program": "dft", "energy_above_hull_meV_per_atom": 61, "band_gap_eV": 0.0, "magnetic_order": "none"}, "notes_on_the_results": {"notes": ["The remaining notes are on the crystal's structure and ground state.", "Another structure of this formula, one built by analogy with a form of SrNi₃Ge₂, in space group P6_3/mmc, lies 38 meV per atom below the crystal."]}, "run_times": {"this_property": ["HSE06 single point with band energies (12 atoms, 80 k-points, bands at 13 k-points): 31 s on 16 vCPUs (AMD EPYC)."]}}